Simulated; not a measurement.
{"formula": "Sc7NCl12", "space_group": "R-3", "property": "magnetic moments under pressure", "method": {"name": "r²SCAN, from cells of slightly less and more volume with the shape and atoms relaxed, at 0 K", "program": "dft", "known_error": "In our tests of r²SCAN on three strongly magnetic metals, the net moment's fall with pressure was within 12% of the measured one in two of them, but three times too small in YFe₂, and in 29 crystals whose d ln m/d ln V was 1 or more, another meta-GGA found no magnetic order in half, and typically differed by a factor of two in the rest."}, "notes": ["The remaining notes are on the crystal's structure and ground state.", "Without a U, r²SCAN can turn an insulating oxide or halide with moments into a metal.", "r²SCAN can give a metal moments that are too large, or that the real one lacks, and can choose the wrong order."], "values": {"log_moment_slope_with_log_volume": 2.55, "hydrostatic_bulk_modulus_GPa": 33.5}, "structure": {"cell": {"a": 12.966, "c": 8.782}, "sites": [["Sc", "3a", 0, 0, 0], ["Sc", "18f", 0.0432, 0.1581, 0.3574], ["N", "3b", 0, 0, 0.5], ["Cl", "18f", 0.0242, 0.5859, 0.1625], ["Cl", "18f", 0.0499, 0.1786, 0.8313]], "relaxed_in": "r²SCAN", "starting_structure": "a calculated one from the Materials Project"}, "ground_state": {"method": "r²SCAN", "program": "dft", "energy_above_hull_meV_per_atom": 0, "magnetic_order": "ferrimagnetic"}, "notes_on_the_results": {"notes": ["With 2% less and more volume (steps of 0.02 in ln V), and the shape and atoms relaxed, in the same magnetic order, the pressure changes by +0.72 and −0.62 GPa, which is a bulk modulus of 33.5 GPa. Each 1% of volume changes a by 0.35% and c by 0.30%.", "The integral of the spin density's size, which is 0.06 μB per atom, changes by −5.48% when squeezed and by +4.74% when stretched, so d ln m/d ln V is 2.55. The net moment changes by +0.012 and −0.006 μB per formula unit."]}, "run_times": {"this_property": ["r²SCAN relaxation in a fixed cell, 5 runs (20 atoms, 6×6×6 k-mesh, spin-polarised): from 46 s (2 steps) to 77 s (4 steps) on 16 vCPUs (AMD EPYC), summing to 4.9 min."]}}